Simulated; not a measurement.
{"material": "amorphous Si₆₂Al₃₈ oxynitride with 10% N", "nominal_atomic_percent": {"Al": 13.95, "N": 6.33, "O": 56.96, "Si": 22.76}, "how_its_cells_were_made": "The learned potential PET-MAD-S 1.6 cooled 6 melts of about 99 atoms (starting temperature 4000 to 4400 K) at 87 to 97 K/ps, with its pressure corrected to DFT's, to 45% of their starting temperature, and then to 300 K in a few ps. VASP, in r²SCAN+rVV10 without spin, then relaxed each glass's atoms and volume at 0 K. Springs kept the hot anions from pairing. So fast a quench leaves more disorder than a real glass has, and the composition may really crystallise or unmix.", "cell": "Number 3 of 6. One cell's values scatter about the glass's.", "atoms_in_the_cell": {"Al": 13, "N": 7, "O": 55, "Si": 23}, "structure": {"method": "A learned potential's quench, last relaxed in r²SCAN+rVV10 by our DFT code.", "cubic_cell_side_angstrom": 10.747, "positions_angstrom": {"Al": [[2.31, 7.32, 5.72], [9.54, 10.19, 8.82], [5.16, 7.64, 9.14], [7.65, 2.81, 0.8], [1.85, 5.43, 9.96], [8.65, 7.13, 7.95], [6.92, 10.23, 8.7], [7.82, 8.2, 10.64], [1.03, 0.9, 7.74], [9.28, 5.28, 10.15], [9.24, 2.01, 9.58], [5.39, 3.13, 5.67], [9.24, 10.69, 1.11]], "N": [[4.16, 3.76, 6.9], [0.07, 0.81, 9.51], [5.4, 0.54, 8.59], [5.58, 5.96, 8.15], [4.04, 2.8, 9.64], [8.17, 9.03, 7.77], [1.14, 6.22, 4.8]], "O": [[10.16, 7.38, 7.05], [0.32, 0.1, 1.38], [5.43, 5.59, 1.99], [1.1, 1.24, 3.53], [8.23, 0.72, 8.8], [8.81, 9.65, 10.51], [7.01, 7.51, 1.25], [8.71, 6.95, 9.75], [9.59, 7.44, 2.99], [0.27, 9.48, 3.69], [6.45, 8.76, 9.66], [7.58, 7.08, 6.17], [1.26, 1.64, 6.15], [0.19, 4.93, 9.35], [8.84, 9.01, 5.0], [9.83, 5.64, 1.02], [2.25, 1.53, 0.48], [1.92, 7.11, 10.07], [2.23, 4.2, 0.32], [2.58, 0.36, 8.38], [2.94, 5.08, 8.55], [1.76, 8.56, 6.71], [1.93, 9.71, 10.58], [9.82, 2.82, 8.08], [0.47, 3.59, 4.47], [5.69, 1.47, 5.3], [5.23, 3.86, 3.94], [0.14, 8.73, 9.01], [3.08, 5.11, 3.16], [8.87, 1.56, 0.68], [8.26, 5.32, 8.06], [2.56, 9.92, 2.55], [4.02, 10.49, 6.38], [3.67, 6.48, 6.3], [8.56, 3.68, 10.28], [10.6, 10.26, 7.22], [7.3, 3.66, 2.26], [4.16, 8.84, 8.39], [1.28, 6.58, 2.09], [6.79, 4.44, 6.17], [6.45, 9.67, 5.8], [6.45, 3.21, 8.43], [6.29, 2.05, 0.05], [4.68, 9.99, 3.98], [8.69, 9.95, 2.55], [0.57, 4.71, 6.82], [4.73, 6.88, 10.62], [1.65, 2.91, 8.35], [7.08, 5.74, 3.96], [3.94, 2.95, 1.81], [2.97, 2.74, 4.36], [10.71, 8.18, 0.76], [2.94, 7.74, 3.98], [9.28, 5.17, 5.24], [4.59, 8.16, 2.11]], "Si": [[7.76, 8.81, 6.15], [1.11, 10.56, 2.84], [3.7, 3.64, 3.24], [1.06, 8.39, 10.33], [6.75, 4.73, 7.92], [3.14, 2.88, 0.37], [6.36, 4.72, 2.94], [0.15, 4.96, 5.29], [10.47, 6.9, 1.73], [0.27, 3.83, 8.1], [4.16, 5.45, 7.38], [7.76, 5.63, 5.39], [3.74, 9.0, 3.15], [5.59, 2.08, 9.35], [5.23, 10.67, 5.36], [9.48, 8.97, 3.54], [1.22, 0.44, 10.67], [2.07, 6.32, 3.43], [1.42, 2.28, 4.72], [4.0, 10.41, 8.03], [3.22, 3.39, 8.29], [5.47, 7.07, 1.27], [0.31, 8.68, 7.33]]}}, "density": {"method": "The volume that VASP's r²SCAN+rVV10 gave after the learned potential's quench.", "known_error": "It was 4% from the measured density (root mean square) in 45 oxide glasses and dense films.", "g_per_cm3": 2.64}, "thermal_conductivity": {"method": "Calculated by the harmonic theory of Allen and Feldman, in r²SCAN+rVV10 without spin, by our plane-wave PAW DFT code. That relaxed the cell's atoms again at its volume, to 0.003 eV/Å, and found its force constants by perturbation theory, at 500 eV and Γ. They were interpolated to 4×4×4 wavevectors, with the long-ranged forces of the Born charges. A mode's diffusivity sums its couplings to the others by the heat flux, and we gave that sum's delta function a Gaussian's standard deviation of 1.5 meV, which is four spacings of the lower half of the modes. The modes have Bose–Einstein statistics, and the structure is frozen at every temperature. Anharmonicity, the long free paths of sound waves, any electrons' heat and a film's interfaces are left out.", "known_error": "It usually reads low, and it failed its check on films. For about 55 bulk oxide glasses at room temperature, it gave a median 0.8 of the measured value, and 0.65 to 1.1 for eight in ten. About a quarter of those were measured as diffusivities, which we multiplied by our own heat capacities. For 19 oxide and nitride films the median was 0.8 too, but that range was 0.5 to 1.6, and it predicted the changes between one laboratory's films no better than assuming none. In–Zn and In–Ga–Zn oxides read 0.45 to 0.75, and no oxide of Hf or Zr could be checked. Other temperatures are nearly unchecked, and the cold values can be much lower still, as Si₃N₄'s was at 100 K.", "at_300_k_w_per_m_k": 1.08, "along_x_y_and_z_at_300_k_w_per_m_k": [1.01, 1.15, 1.07], "by_temperature_w_per_m_k": {"100 K": 0.466, "150 K": 0.697, "200 K": 0.864, "250 K": 0.986, "300 K": 1.08, "400 K": 1.2, "500 K": 1.27, "600 K": 1.32}}, "dielectric_response": {"method": "Perturbation theory in r²SCAN+rVV10 by our DFT code, on a shifted 2×2×2 mesh, with the ions' part from the harmonic modes at Γ. One soft mode can dominate that part in a cell.", "known_error": "These weren't themselves checked against measurements. In 356 oxide cells both constants were a median 2% above those of a method in VASP, whose static constant erred by about 25% against measured oxides. That one was 1.6 to 1.8 times too high for five of nine films with much La or Zr, and only 0.4 to 0.6 of the four highest measured constants, those of Nb₂O₅, SrTa₂O₆, LaLuO₃ and a bismuth borate.", "electronic_dielectric_constant": 2.56, "static_dielectric_constant": 5.78, "mean_born_charges_e": {"Al": 2.74, "N": -2.03, "O": -1.74, "Si": 3.24}}, "run_times": ["r²SCAN+rVV10 relaxation, perturbation theory with a field and Allen–Feldman sums in our DFT code (98 atoms): 382 s on 16 vCPUs (AMD EPYC)."]}